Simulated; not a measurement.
{"formula": "K4LaNp3O12", "space_group": "C2/m", "property": "magnetic ground state among collinear orders", "method": {"name": "r²SCAN+U (U = 1 eV on Np)", "program": "dft", "known_error": "Our tests don't give its error for the magnetic order of a compound of Np or Pu, and it can choose the wrong order, or give one to a crystal that really has none."}, "notes": ["The moments are spins alone, and a site's is that within a sphere whose radius is about 0.4 of its atom's shortest bond.", "A label such as Np2 counts that element's sites, in the structure's order.", "The values with spin–orbit coupling rest on a further run, with no atom moved and the spins started along c. All the others leave it out. A small change in an actinide's spin doesn't show that the coupling matters little.", "The moments on neptunium are the spins alone, without the orbital moment, which opposes the spin and is usually as large or larger. The real moments on neptunium, and their order, may be quite different, or they may vanish.", "With spin–orbit coupling a gap in r²SCAN+U is usually too narrow, so it needn't be nearer the real one than the gap without.", "With a U, an order of the f orbitals can distort a crystal far more than it really does."], "caution": "Some of these results are doubtful; see the notes after them.", "values": {"magnetic_order": "antiferromagnetic", "kind_of_order_is_decided_in_this_method": true, "net_moment_μB_per_formula_unit": 0.0, "site_moments_μB": {"Np2": [1.04, -1.04], "Np1": [1.67, -1.67], "O3": [0.06, -0.06], "O4": [0.05, -0.05], "O2": [0.09, -0.09]}, "with_spin_orbit": {"sizes_of_spin_moments_μB": {"Np": {"from": 0.96, "to": 1.53}}}, "without_it_on_the_same_k_points": {"sizes_of_spin_moments_μB": {"Np": {"from": 1.04, "to": 1.67}}}, "list_of_orders_from_another_structure_or_filling": [{"order": "the ground state's order (spins opposed in 1/3 of the Np–Np pairs at 4.33 Å)", "energy_meV_per_magnetic_atom": -8.9}, {"order": "parallel spins", "energy_meV_per_magnetic_atom": 0}, {"order": "spins opposed in 2/3 of the Np–Np pairs at 4.33 Å", "energy_meV_per_magnetic_atom": 4.1}, {"order": "spins opposed in all of the Np–Np pairs at 4.33 Å", "energy_meV_per_magnetic_atom": 100}]}, "structure": {"cell": {"a": 8.629, "b": 12.259, "c": 7.494, "beta": 125.11}, "sites": [["K", "2a", 0, 0, 0], ["K", "2b", 0, 0.5, 0], ["K", "4f", 0.25, 0.25, 0.5], ["La", "2c", 0, 0, 0.5], ["Np", "2d", 0, 0.5, 0.5], ["Np", "4e", 0.25, 0.25, 0], ["O", "4g", 0, 0.2354, 0], ["O", "4i", 0.2592, 0, 0.469], ["O", "8j", 0.1159, 0.3696, 0.7606], ["O", "8j", 0.15, 0.136, 0.7708]], "relaxed_in": "r²SCAN+U (U = 1 eV on Np)", "starting_structure": "a calculated one from the Alexandria database"}, "ground_state": {"method": "r²SCAN+U", "program": "dft", "energy_above_hull_meV_per_atom": 12}, "notes_on_the_results": {"notes": ["By their coarse meshes of k-points, the list's energies can be several meV off.", "The runs in the list of orders had another structure, spin state or filling of the orbitals than the ground state, so their energies don't measure the coupling of its spins.", "The crystal's relaxation began in space group Im-3m with 20 atoms in the primitive cell, and didn't keep that symmetry.", "Spins are opposed in all of the Np2–Np2 pairs at 4.31 Å and in none of the Np1–Np2 pairs at 4.33 Å. The pairs that O bridges at over 140° are Np–O–Np at 4.31 Å (171°), all opposed; and Np–O–Np at 4.33 Å (173°), all parallel.", "This is the lowest state found from five collinear starts. The list's distances and energies, per Np, are from rougher runs with fewer k-points, on the structure to which parallel spins first relaxed. With the two compared states relaxed and with the full k-points, this state lies 4.7 meV per Np below parallel spins. The list leaves out the state without moments, which lies at +763. In the list, the states at 0, +4.1 and +100 are metals.", "Parallel spins gain 113 meV per Np by a distortion that changes the crystal's symmetry, to which an opposed order led, and the comparison allows for that. Much of that gain may come from another filling of the f orbitals, and not from the atoms' moves.", "The electrons with a U may settle in several states, and this is the lowest that a search found in this cell. The orbitals with a U have less symmetry than the starting structure, and the atoms were free to follow. A run that starts from free atoms' orbitals, with high parallel spins, ends instead in a metal. That lies 7 meV per atom above the lowest state that a search of the orbitals finds, with both on a starting guess that a learned potential had relaxed and DFT hadn't.", "The ground state's band edges weren't searched for again with spin–orbit coupling, so its gap with that may be too wide."]}}